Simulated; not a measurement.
{"material": "monolayer WSe₂ on Bi(01-12)", "family": "contacts to monolayer semiconductors", "design": {"channel": "WSe2", "contact": "Bi", "face": "(01-12)"}, "system": "monolayer WSe₂ on Bi(01-12)", "channel": "WSe₂", "contact": "Bi", "contact_structure": "arsenic type", "contact_face": "(01-12)", "method": "One unstrained sheet on a slab of the contact, relaxed in r²SCAN+rVV10 by our DFT code, with 0.1 eV of Gaussian smearing, from a structure that the learned potential PET-MAD had chosen and relaxed. The free sheet's HSE06 band edges, with spin–orbit shifts from r²SCAN in VASP, are placed by the electrostatic potential at the sheet's innermost atoms. The values are the cells' weighted mean.", "check_against_measurements": {"summary": "Against published spectra of 18 monolayers on clean conductors (such as those of Bruix et al.), hole barriers were 0.20 eV off (root mean square, and 0.64 at worst), and the change from one channel to another 0.13 eV off, while three monolayer transistors' electron barriers (Xing et al. and Liu et al.) were 0.16 to 0.63 eV under the calculated ones. The change from one contact to another is much less sure: in those spectra it was 0.23 eV off, no better than predicting no change (0.20), and in devices, mostly of thicker flakes that were calculated as one sheet, it was 0.34 eV off against 0.42, a gain that rests on one laboratory's series, with only 5 of 14 large calculated changes measured at half their size or more. One more measured contact gave no result, as its relaxation didn't settle. A later comparison, with one spectrum each of MoSSe, WSSe, PtTe₂, phosphorene, arsenene and PbI₂ (such as that of Sakano et al.), was worse: their hole barriers were 0.38 eV off (0.73 for phosphorene), and a change of channel 0.41 eV, against 0.73 for predicting none. Beyond those, only the dichalcogenides of Mo and W, PtSe₂, InSe and GaSe were compared. The other properties, the metallic compounds and most of the other contacts weren't.", "properties": {"electron barrier": {"bar": "missed, with an error of 0.23 eV in a change of contact in spectra, against 0.20 for predicting no change, though it met the bar in devices and, over all the spectra, for a change of channel", "least_change_taken_as_resolved": "0.45 eV"}, "hole barrier": {"bar": "missed, with an error of 0.23 eV in a change of contact in spectra, against 0.20 for predicting no change, though it met the bar in devices and, over all the spectra, for a change of channel", "least_change_taken_as_resolved": "0.45 eV"}}, "failed": {"a barrier's change between two contacts, against spectra": "an error in a change of 0.23 eV, against a bar of 0.40 and 0.20 for predicting no change, though it beat that against devices"}}, "limits": "This is an ideal, clean and static contact to an undoped sheet, unlike a metal that is evaporated straight onto one. The free sheet's edges are moved rigidly, which leaves out the contact's screening of the gap and the mixing of their states. Barriers read from transistors can be far lower. Only Fe, Co and Ni have spin, and no charge density wave is looked for. The sheet can shift one thin slab's work function by up to about 0.3 eV.", "definitions": "The electron barrier is the sheet's conduction edge less the Fermi level, and the hole barrier the Fermi level less its valence edge. The spacing is between the two facing planes of atoms. The work of separation parts the two without letting either relax.", "free_sheet": {"lattice_A": [3.299, 3.299], "ionisation_energy_eV": 5.229, "electron_affinity_eV": 3.48}, "values": {"electron_barrier_eV": 0.694, "hole_barrier_eV": 1.055, "work_function_of_slab_underside_eV": 4.076, "vacuum_level_change_on_adding_sheet_eV": 0.112, "rigid_work_of_separation_J_per_m2": 0.337, "spacing_between_outer_planes_A": 3.443}, "cells": [{"contact_thickness": "6 planes", "contact_strains": [0.0225, -0.0061], "area_A2": 131.94, "weight": 0.5, "values": {"electron_barrier_eV": 0.904, "hole_barrier_eV": 0.846, "work_function_of_slab_underside_eV": 4.29, "vacuum_level_change_on_adding_sheet_eV": 0.11, "rigid_work_of_separation_J_per_m2": 0.337, "spacing_between_outer_planes_A": 3.515}, "largest_force_eV_per_A": 0.022, "structure_from_learned_potential": {"cell_A": [[-6.598, 0.0, 0.0], [1.649, -19.998, 0.0], [0.0, 0.0, 27.3]], "symbols": ["W", "Se", "Se", "W", "Se", "Se", "W", "Se", "Se", "W", "Se", "Se", "W", "Se", "Se", "W", "Se", "Se", "W", "Se", "Se", "W", "Se", "Se", "W", "Se", "Se", "W", "Se", "Se", "W", "Se", "Se", "W", "Se", "Se", "W", "Se", "Se", "W", "Se", "Se", "Bi", "Bi", "Bi", "Bi", "Bi", "Bi", "Bi", "Bi", "Bi", "Bi", "Bi", "Bi", "Bi", "Bi", "Bi", "Bi", "Bi", "Bi", "Bi", "Bi", "Bi", "Bi", "Bi", "Bi", "Bi", "Bi", "Bi", "Bi", "Bi", "Bi", "Bi", "Bi", "Bi", "Bi", "Bi", "Bi"], "positions_A": [[-7.218, -24.941, 18.626], [-7.217, -23.041, 20.3], [-7.214, -23.034, 16.976], [-8.868, -22.087, 18.634], [-8.868, -20.171, 20.286], [-8.867, -20.196, 16.956], [-3.921, -24.939, 18.622], [-3.918, -23.042, 20.298], [-3.916, -23.032, 16.966], [-5.566, -22.086, 18.636], [-5.568, -20.17, 20.287], [-5.57, -20.194, 16.962], [-7.22, -19.23, 18.613], [-7.218, -17.31, 20.255], [-7.212, -17.345, 16.926], [-8.866, -16.375, 18.576], [-8.863, -14.46, 20.228], [-8.861, -14.478, 16.898], [-3.919, -19.228, 18.61], [-3.915, -17.311, 20.254], [-3.917, -17.343, 16.919], [-5.565, -16.377, 18.582], [-5.565, -14.458, 20.231], [-5.562, -14.48, 16.91], [-7.216, -13.513, 18.559], [-7.216, -11.613, 20.225], [-7.215, -11.606, 16.893], [-8.864, -10.655, 18.563], [-8.862, -8.765, 20.246], [-8.861, -8.733, 16.918], [-3.915, -13.513, 18.561], [-3.915, -11.612, 20.226], [-3.916, -11.605, 16.899], [-5.567, -10.657, 18.566], [-5.564, -8.766, 20.247], [-5.559, -8.739, 16.92], [-7.213, -7.797, 18.59], [-7.216, -5.911, 20.278], [-7.219, -5.877, 16.949], [-3.914, -7.798, 18.592], [-3.92, -5.91, 20.281], [-3.917, -5.878, 16.954], [-0.201, 0.227, 13.401], [-3.258, -3.126, 13.41], [0.352, -6.463, 13.398], [-2.721, -9.799, 13.404], [0.875, -13.106, 13.402], [-2.155, -16.428, 13.411], [0.84, -16.122, 13.362], [-2.155, -19.433, 13.39], [-0.252, -2.792, 13.378], [-3.239, -6.137, 13.387], [0.28, -9.476, 13.385], [-2.722, -12.804, 13.388], [-1.844, -19.816, 10.221], [0.08, -3.152, 10.221], [-2.943, -6.484, 10.221], [0.63, -9.818, 10.221], [-2.394, -13.15, 10.221], [1.18, -16.483, 10.221], [-2.365, -16.254, 10.21], [1.208, -19.586, 10.21], [-3.465, -2.922, 10.21], [0.109, -6.255, 10.21], [-2.915, -9.588, 10.21], [0.659, -12.921, 10.21], [1.26, -19.635, 7.0], [-3.413, -2.97, 7.0], [0.161, -6.303, 7.0], [-2.863, -9.636, 7.0], [0.711, -12.969, 7.0], [-2.313, -16.302, 7.0], [0.739, -16.072, 7.045], [-2.285, -19.405, 7.045], [-0.36, -2.74, 7.045], [-3.384, -6.073, 7.045], [0.189, -9.406, 7.045], [-2.834, -12.739, 7.045]]}, "structure_after_dft": {"cell_A": [[-6.598, 0.0, 0.0], [1.649, -19.998, 0.0], [0.0, 0.0, 27.3]], "symbols": ["W", "Se", "Se", "W", "Se", "Se", "W", "Se", "Se", "W", "Se", "Se", "W", "Se", "Se", "W", "Se", "Se", "W", "Se", "Se", "W", "Se", "Se", "W", "Se", "Se", "W", "Se", "Se", "W", "Se", "Se", "W", "Se", "Se", "W", "Se", "Se", "W", "Se", "Se", "Bi", "Bi", "Bi", "Bi", "Bi", "Bi", "Bi", "Bi", "Bi", "Bi", "Bi", "Bi", "Bi", "Bi", "Bi", "Bi", "Bi", "Bi", "Bi", "Bi", "Bi", "Bi", "Bi", "Bi", "Bi", "Bi", "Bi", "Bi", "Bi", "Bi", "Bi", "Bi", "Bi", "Bi", "Bi", "Bi"], "positions_A": [[-7.216, -24.939, 18.625], [-7.212, -23.036, 20.295], [-7.214, -23.036, 16.965], [-8.863, -22.086, 18.628], [-8.866, -20.164, 20.273], [-8.862, -20.199, 16.941], [-3.917, -24.939, 18.619], [-3.915, -23.038, 20.291], [-3.911, -23.035, 16.953], [-5.562, -22.086, 18.625], [-5.563, -20.165, 20.272], [-5.568, -20.196, 16.946], [-7.216, -19.228, 18.6], [-7.215, -17.303, 20.236], [-7.212, -17.346, 16.902], [-8.863, -16.372, 18.554], [-8.863, -14.458, 20.205], [-8.863, -14.475, 16.869], [-3.916, -19.227, 18.592], [-3.914, -17.304, 20.233], [-3.917, -17.343, 16.893], [-5.564, -16.372, 18.56], [-5.564, -14.455, 20.209], [-5.563, -14.474, 16.882], [-7.214, -13.512, 18.537], [-7.216, -11.616, 20.209], [-7.215, -11.598, 16.871], [-8.864, -10.653, 18.549], [-8.86, -8.77, 20.242], [-8.863, -8.727, 16.909], [-3.914, -13.51, 18.538], [-3.915, -11.614, 20.211], [-3.919, -11.597, 16.876], [-5.566, -10.654, 18.553], [-5.565, -8.769, 20.243], [-5.559, -8.73, 16.912], [-7.212, -7.797, 18.587], [-7.214, -5.91, 20.276], [-7.218, -5.876, 16.942], [-3.913, -7.797, 18.594], [-3.918, -5.908, 20.281], [-3.916, -5.878, 16.951], [-0.214, 0.185, 13.397], [-3.247, -3.153, 13.401], [0.34, -6.49, 13.398], [-2.704, -9.824, 13.401], [0.89, -13.147, 13.4], [-2.149, -16.463, 13.402], [0.837, -16.163, 13.328], [-2.175, -19.477, 13.339], [-0.257, -2.835, 13.338], [-3.266, -6.17, 13.335], [0.283, -9.506, 13.341], [-2.72, -12.835, 13.342], [-1.844, -19.816, 10.212], [0.08, -3.152, 10.212], [-2.943, -6.484, 10.212], [0.63, -9.818, 10.212], [-2.394, -13.15, 10.212], [1.18, -16.483, 10.212], [-2.365, -16.254, 10.244], [1.208, -19.586, 10.244], [-3.465, -2.922, 10.244], [0.109, -6.255, 10.244], [-2.915, -9.588, 10.244], [0.659, -12.921, 10.244], [1.26, -19.635, 7.099], [-3.413, -2.97, 7.099], [0.161, -6.303, 7.099], [-2.863, -9.636, 7.099], [0.711, -12.969, 7.099], [-2.313, -16.302, 7.099], [0.739, -16.072, 7.066], [-2.285, -19.405, 7.066], [-0.36, -2.74, 7.066], [-3.384, -6.073, 7.066], [0.189, -9.406, 7.066], [-2.834, -12.739, 7.066]]}}, {"contact_thickness": "8 planes", "contact_strains": [0.0225, -0.0061], "area_A2": 131.94, "weight": 0.5, "values": {"electron_barrier_eV": 0.485, "hole_barrier_eV": 1.264, "work_function_of_slab_underside_eV": 3.862, "vacuum_level_change_on_adding_sheet_eV": 0.113, "rigid_work_of_separation_J_per_m2": 0.337, "spacing_between_outer_planes_A": 3.372}, "largest_force_eV_per_A": 0.02, "structure_from_learned_potential": {"cell_A": [[-6.598, 0.0, 0.0], [1.649, -19.998, 0.0], [0.0, 0.0, 30.529]], "symbols": ["W", "Se", "Se", "W", "Se", "Se", "W", "Se", "Se", "W", "Se", "Se", "W", "Se", "Se", "W", "Se", "Se", "W", "Se", "Se", "W", "Se", "Se", "W", "Se", "Se", "W", "Se", "Se", "W", "Se", "Se", "W", "Se", "Se", "W", "Se", "Se", "W", "Se", "Se", "Bi", "Bi", "Bi", "Bi", "Bi", "Bi", "Bi", "Bi", "Bi", "Bi", "Bi", "Bi", "Bi", "Bi", "Bi", "Bi", "Bi", "Bi", "Bi", "Bi", "Bi", "Bi", "Bi", "Bi", "Bi", "Bi", "Bi", "Bi", "Bi", "Bi", "Bi", "Bi", "Bi", "Bi", "Bi", "Bi", "Bi", "Bi", "Bi", "Bi", "Bi", "Bi", "Bi", "Bi", "Bi", "Bi", "Bi", "Bi"], "positions_A": [[-7.866, -20.708, 21.779], [-7.864, -18.822, 23.468], [-7.859, -18.783, 20.142], [-9.513, -17.849, 21.817], [-9.516, -15.965, 23.509], [-9.519, -15.926, 20.18], [-4.566, -20.706, 21.779], [-4.564, -18.822, 23.468], [-4.562, -18.78, 20.141], [-6.214, -17.849, 21.818], [-6.219, -15.964, 23.51], [-6.219, -15.926, 20.184], [-7.87, -14.993, 21.855], [-7.866, -13.094, 23.528], [-7.863, -13.088, 20.199], [-9.514, -12.14, 21.864], [-9.515, -10.22, 23.51], [-9.514, -10.254, 20.184], [-4.57, -14.994, 21.857], [-4.567, -13.094, 23.529], [-4.565, -13.09, 20.203], [-6.217, -12.141, 21.864], [-6.216, -10.22, 23.509], [-6.216, -10.256, 20.183], [-7.866, -9.282, 21.833], [-7.864, -7.359, 23.467], [-7.863, -7.403, 20.135], [-9.513, -6.43, 21.791], [-9.512, -4.511, 23.437], [-9.508, -4.533, 20.115], [-4.568, -9.284, 21.833], [-4.566, -7.359, 23.467], [-4.563, -7.404, 20.138], [-6.215, -6.429, 21.789], [-6.212, -4.512, 23.437], [-6.209, -4.534, 20.109], [-7.861, -3.568, 21.769], [-7.864, -1.669, 23.437], [-7.864, -1.655, 20.111], [-4.565, -3.566, 21.768], [-4.566, -1.669, 23.437], [-4.566, -1.655, 20.107], [-0.192, 0.158, 16.618], [-3.216, -3.169, 16.615], [0.364, -6.494, 16.615], [-2.652, -9.828, 16.619], [0.911, -13.175, 16.622], [-2.08, -16.513, 16.619], [0.966, -16.233, 16.618], [-2.097, -19.567, 16.617], [-0.176, -2.891, 16.618], [-3.199, -6.221, 16.609], [0.389, -9.544, 16.619], [-2.651, -12.889, 16.619], [-1.844, -19.816, 13.588], [0.08, -3.152, 13.588], [-2.943, -6.484, 13.588], [0.63, -9.818, 13.588], [-2.394, -13.15, 13.588], [1.18, -16.483, 13.588], [-2.365, -16.254, 13.586], [1.208, -19.586, 13.586], [-3.465, -2.922, 13.586], [0.109, -6.255, 13.586], [-2.915, -9.588, 13.586], [0.659, -12.921, 13.586], [1.26, -19.635, 10.035], [-3.413, -2.97, 10.035], [0.161, -6.303, 10.035], [-2.863, -9.636, 10.035], [0.711, -12.969, 10.035], [-2.313, -16.302, 10.035], [0.739, -16.072, 10.029], [-2.285, -19.405, 10.029], [-0.36, -2.74, 10.029], [-3.384, -6.073, 10.029], [0.189, -9.406, 10.029], [-2.834, -12.739, 10.029], [-2.233, -19.454, 7.012], [-0.308, -2.789, 7.012], [-3.332, -6.122, 7.012], [0.241, -9.455, 7.012], [-2.783, -12.788, 7.012], [0.791, -16.121, 7.012], [-2.754, -15.891, 7.0], [0.82, -19.224, 7.0], [-3.854, -2.559, 7.0], [-0.28, -5.892, 7.0], [-3.304, -9.225, 7.0], [0.27, -12.558, 7.0]]}, "structure_after_dft": {"cell_A": [[-6.598, 0.0, 0.0], [1.649, -19.998, 0.0], [0.0, 0.0, 30.529]], "symbols": ["W", "Se", "Se", "W", "Se", "Se", "W", "Se", "Se", "W", "Se", "Se", "W", "Se", "Se", "W", "Se", "Se", "W", "Se", "Se", "W", "Se", "Se", "W", "Se", "Se", "W", "Se", "Se", "W", "Se", "Se", "W", "Se", "Se", "W", "Se", "Se", "W", "Se", "Se", "Bi", "Bi", "Bi", "Bi", "Bi", "Bi", "Bi", "Bi", "Bi", "Bi", "Bi", "Bi", "Bi", "Bi", "Bi", "Bi", "Bi", "Bi", "Bi", "Bi", "Bi", "Bi", "Bi", "Bi", "Bi", "Bi", "Bi", "Bi", "Bi", "Bi", "Bi", "Bi", "Bi", "Bi", "Bi", "Bi", "Bi", "Bi", "Bi", "Bi", "Bi", "Bi", "Bi", "Bi", "Bi", "Bi", "Bi", "Bi"], "positions_A": [[-7.868, -20.708, 21.757], [-7.863, -18.831, 23.456], [-7.863, -18.777, 20.121], [-9.51, -17.848, 21.813], [-9.515, -15.968, 23.51], [-9.525, -15.918, 20.185], [-4.569, -20.705, 21.758], [-4.565, -18.827, 23.457], [-4.56, -18.768, 20.13], [-6.215, -17.849, 21.809], [-6.223, -15.972, 23.509], [-6.218, -15.922, 20.173], [-7.868, -14.994, 21.853], [-7.859, -13.098, 23.533], [-7.867, -13.087, 20.192], [-9.511, -12.145, 21.878], [-9.515, -10.215, 23.515], [-9.519, -10.263, 20.2], [-4.573, -14.994, 21.864], [-4.57, -13.094, 23.537], [-4.559, -13.088, 20.209], [-6.216, -12.141, 21.862], [-6.219, -10.22, 23.51], [-6.217, -10.256, 20.172], [-7.865, -9.284, 21.831], [-7.862, -7.353, 23.46], [-7.871, -7.409, 20.123], [-9.516, -6.432, 21.785], [-9.515, -4.506, 23.42], [-9.512, -4.546, 20.096], [-4.571, -9.285, 21.835], [-4.572, -7.353, 23.461], [-4.564, -7.41, 20.126], [-6.217, -6.428, 21.772], [-6.214, -4.508, 23.415], [-6.215, -4.535, 20.08], [-7.864, -3.569, 21.747], [-7.867, -1.67, 23.415], [-7.869, -1.656, 20.082], [-4.566, -3.567, 21.744], [-4.569, -1.671, 23.414], [-4.571, -1.652, 20.078], [-0.214, 0.138, 16.769], [-3.216, -3.166, 16.77], [0.356, -6.505, 16.776], [-2.662, -9.825, 16.758], [0.879, -13.18, 16.774], [-2.09, -16.524, 16.768], [0.936, -16.221, 16.416], [-2.129, -19.56, 16.416], [-0.187, -2.892, 16.413], [-3.217, -6.205, 16.414], [0.37, -9.541, 16.413], [-2.687, -12.874, 16.421], [-1.844, -19.816, 13.405], [0.08, -3.152, 13.405], [-2.943, -6.484, 13.405], [0.63, -9.818, 13.405], [-2.394, -13.15, 13.405], [1.18, -16.483, 13.405], [-2.365, -16.254, 13.748], [1.208, -19.586, 13.748], [-3.465, -2.922, 13.748], [0.109, -6.255, 13.748], [-2.915, -9.588, 13.748], [0.659, -12.921, 13.748], [1.26, -19.635, 10.258], [-3.413, -2.97, 10.258], [0.161, -6.303, 10.258], [-2.863, -9.636, 10.258], [0.711, -12.969, 10.258], [-2.313, -16.302, 10.258], [0.739, -16.072, 9.856], [-2.285, -19.405, 9.856], [-0.36, -2.74, 9.856], [-3.384, -6.073, 9.856], [0.189, -9.406, 9.856], [-2.834, -12.739, 9.856], [-2.233, -19.454, 6.843], [-0.308, -2.789, 6.843], [-3.332, -6.122, 6.843], [0.241, -9.455, 6.843], [-2.783, -12.788, 6.843], [0.791, -16.121, 6.843], [-2.754, -15.891, 7.249], [0.82, -19.224, 7.249], [-3.854, -2.559, 7.249], [-0.28, -5.892, 7.249], [-3.304, -9.225, 7.249], [0.27, -12.558, 7.249]]}}], "run_times": ["starting structure from the learned potential PET-MAD, 2 runs (78 to 90 atoms): 32 to 37 s each on 16 vCPUs (AMD EPYC, Intel Xeon).", "r²SCAN+rVV10 relaxation in our DFT code, 2 runs (78 to 90 atoms): 1,282 to 3,167 s each on 16 vCPUs (AMD EPYC).", "r²SCAN+rVV10 single point in our DFT code, 2 runs (78 to 90 atoms): 106 to 165 s each on 60 vCPUs (AMD EPYC).", "r²SCAN+rVV10 single points on the whole and its two parts in our DFT code (78 atoms): 285 s on 16 vCPUs (Intel Xeon).", "r²SCAN+rVV10 single points on the whole and its two parts in our DFT code (90 atoms): 950 s on 16 vCPUs (Intel Xeon)."]}